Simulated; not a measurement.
{"formula": "CsNH2", "space_group": "P1", "property": "orbital make-up of the electronic states", "method": {"name": "r²SCAN, with Löwdin's projections of the states", "program": "our DFT code", "known_error": "In our tests on 61 crystals, our DFT code and VASP agreed within 0.05 eV on a centre and 1 point on a share nine times in ten, but another choice of orbitals often changes a share by 10 to 60% of itself, and typically moves a centre by 0.1 eV, or by 0.3 for an early metal's d and 0.7 for a metal's p."}, "notes": ["Our DFT code projects the states on free atoms' orbitals, made orthogonal by Löwdin's method, and our own script averages over energy, so counts and shares are approximate.", "A shell's centre is the mean energy of the middle 80% of its filled states, over all its element's atoms, and its marks are the means around their 10% and 90% points. Its count includes its share of the bonds, so a formally empty shell has one too.", "What a shell has below the lowest energy that is counted, as in the 2s bands of N, O and F, is left out, so its count can be short.", "Energies are from the valence-band top, and states are counted down to −12 eV, or −17 for Cs 5p. A shell may have gaps between its marks, so its centre is a mean and needn't be a level. Weight in a distant band can pull a mark far out, and the centre too.", "The shares of the highest filled and the lowest empty state are means over any states that are degenerate with them. Those within 0.3 eV can differ, since a flatter band nearby can outweigh that state.", "The empty d shell of Cs isn't projected on, so the other atoms' shares take in part of that weight.", "These states are calculated without spin–orbit coupling, which would split Cs 5p.", "The remaining notes are on the crystal's structure and ground state.", "The gap in r²SCAN is typically 20 to 30% too narrow, by our tests."], "caution": "Some of these results are doubtful; see the notes after them.", "structure": {"cell": {"a": 4.169, "b": 4.366, "c": 4.597, "alpha": 80.49, "beta": 68.07, "gamma": 77.4}, "sites": [["Cs", "1a", 0, 0, 0], ["N", "1a", 0.5701, 0.3892, 0.6337], ["H", "1a", 0.4358, 0.4841, 0.4837], ["H", "1a", 0.732, 0.5489, 0.5959]], "relaxed_in": "r²SCAN", "starting_structure": "a calculated one from the Open Quantum Materials Database"}, "values": {"filled_shells": {"Cs 5p": {"electrons_per_atom": 5.9, "centre_eV": -8.23, "lower_mark_eV": -8.6, "upper_mark_eV": -7.7}, "N 2p": {"electrons_per_atom": 4.5, "centre_eV": -2.36, "lower_mark_eV": -6.1, "upper_mark_eV": -0.2}, "H 1s": {"electrons_per_atom": 0.5, "centre_eV": -5.6, "lower_mark_eV": -6.7, "upper_mark_eV": -2.9}}, "shares_within_0.3_eV_of_the_valence_band_top_percent": {"N 2p": 92, "the rest": 8}, "shares_within_0.3_eV_of_the_conduction_band_bottom_percent": {"N 2p": 4, "H 1s": 4, "the rest": 93}, "shares_of_the_highest_filled_state_percent": {"N 2p": 95, "the rest": 5}, "shares_of_the_lowest_empty_state_percent": {"H 1s": 3, "N 2p": 2, "the rest": 95}}, "ground_state": {"method": "r²SCAN", "program": "our DFT code", "energy_above_hull_meV_per_atom": 10, "magnetic_order": "none"}, "notes_on_the_results": {"notes": ["The highest energy at which Cs 5p holds most of the states is −7.86 eV, and the next band begins 1.75 eV above that.", "The rest of the states lies in shells that aren't named, such as most elements' outer s, or in no orbital, as between the atoms. At the conduction-band bottom it is so large that the named shells are a poor description. Most metals' empty p shells aren't projected on, so their neighbours' counts and shares take in part of that weight.", "The remaining notes are on the crystal's structure and ground state.", "Started from a learned potential's guess instead, DFT relaxes the crystal into another form, with space group Cm and 17.78 Å³ per atom, which is 5 meV per atom lower.", "The crystal lies 10 meV per atom above another structure of this formula, one built by analogy with a form of RbNH₂, in space group P2_1/m."]}, "run_times": {"this_property": ["Our DFT code, r²SCAN single point with density of states (4 atoms, 252 k-points, 2,535-point k-mesh for the density of states): 25 s on 16 vCPUs (Intel Xeon)."]}}